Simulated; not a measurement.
{"formula": "Ba2Cu2PtO6", "space_group": "Cm", "property": "magnetic ordering temperature, exchange couplings and magnons", "method": {"name": "r²SCAN+U (U = 3 eV on Cu) fit to collinear orders' energies, with a classical Monte Carlo", "program": "The DFT code and UppASD 6.0.2", "known_error": "Our tests had too few crystals with such spins to give its error."}, "notes": ["The couplings are from the energies of collinear orders, with the relaxed crystal held. 24 runs were made, in cells of up to 44 atoms. The k-meshes have 32 to 64 points.", "The magnons are from linear spin-wave theory without anisotropy.", "Without a U, this fit gave KCuF₃ five times its measured temperature, so with spins on Cu its temperatures may be far too high.", "The Curie–Weiss temperature is much rougher than an ordering temperature, and can have the wrong sign where couplings compete.", "A coupling's neighbours are the number of such pairs that an atom of its first site has, on average.", "With the same couplings, quantum spins S would have mean-field and Curie–Weiss temperatures (S + 1)/S times as large as these classical ones.", "With a U the couplings and magnons may still be too strong. Classical spins order too low, which can hide that in the temperature.", "An element's sites are numbered as they come in the structure.", "The values leave out spin–orbit coupling.", "The remaining notes are on the crystal's structure and ground state.", "The crystal's structure is within 0.1 Å of space group C2/m.", "In our tests on ten oxides and oxychlorides of divalent Cu, the gap in r²SCAN with a U missed measured ones by 0.4 eV on average, and was from 1.0 too narrow to 0.4 too wide.", "With spin–orbit coupling a gap in r²SCAN+U is usually too narrow, so it needn't be nearer the real one than the gap without.", "r²SCAN+U can choose the wrong magnetic order, or give one to a crystal that really has none.", "Where Cu is beyond divalent, the gap and the moments can be false: r²SCAN with a U gave both to LaCuO₃, whose films are paramagnetic metals (Wang et al., arXiv:2504.07369, 2025).", "With a U, an order of the d orbitals can distort a crystal far more than it really does."], "structure": {"cell": {"a": 10.114, "b": 5.859, "c": 6.235, "beta": 120.88}, "sites": [["Ba", "2a", 0, 0, 0], ["Ba", "2a", 0.4375, 0, 0.3269], ["Cu", "2a", 0.6322, 0, 0.8928], ["Cu", "2a", 0.8057, 0, 0.4331], ["Pt", "2a", 0.2211, 0, 0.6635], ["O", "2a", 0.4498, 0, 0.8884], ["O", "2a", 0.9881, 0, 0.4278], ["O", "4b", 0.2129, 0.2255, 0.4152], ["O", "4b", 0.2338, 0.2298, 0.9159]], "relaxed_in": "r²SCAN+U (U = 3 eV on Cu)", "starting_structure": "a calculated one from the Alexandria database"}, "values": {"neel_temperature_K": 27, "mean_field_temperature_K": 42, "curie_weiss_temperature_K": 18, "model_keeps_the_order": true, "magnon_bandwidth_meV": 35, "fastest_magnon_speed_km_per_s": 5.9, "slowest_magnon_speed_km_per_s": 1.4, "mean_spins_with_what_they_induce_μB": {"Cu1": 1.0, "Cu2": 1.0}, "chief_couplings": [{"pair": "Cu1–Cu2", "distance_Å": 2.89, "neighbours": 1, "spins": "opposed", "J_meV": -0.12}, {"pair": "Cu1–Cu2", "distance_Å": 4.06, "neighbours": 1, "spins": "parallel", "J_meV": 1.28}, {"pair": "Cu1–Cu2", "distance_Å": 4.24, "neighbours": 2, "spins": "opposed", "J_meV": -2.75}, {"pair": "Cu1–Cu2", "distance_Å": 7.13, "neighbours": 2, "spins": "parallel", "J_meV": 1.5}, {"pair": "Cu1–Cu2", "distance_Å": 7.31, "neighbours": 1, "spins": "parallel", "J_meV": 2.01}, {"pair": "Cu1–Cu1", "distance_Å": 5.85, "neighbours": 2, "spins": "parallel", "J_meV": 1.22}, {"pair": "Cu1–Cu1", "distance_Å": 5.85, "neighbours": 4, "spins": "opposed", "J_meV": 0.32}, {"pair": "Cu1–Cu1", "distance_Å": 6.38, "neighbours": 4, "spins": "parallel", "J_meV": 0.12}, {"pair": "Cu2–Cu2", "distance_Å": 5.85, "neighbours": 4, "spins": "opposed", "J_meV": 0.99}, {"pair": "Cu2–Cu2", "distance_Å": 5.85, "neighbours": 2, "spins": "parallel", "J_meV": -0.32}, {"pair": "Cu2–Cu2", "distance_Å": 6.24, "neighbours": 2, "spins": "opposed", "J_meV": 0.11}, {"pair": "Cu2–Cu2", "distance_Å": 6.38, "neighbours": 4, "spins": "parallel", "J_meV": 0.06}]}, "ground_state": {"method": "r²SCAN+U", "program": "dft", "energy_above_hull_meV_per_atom": 121, "magnetic_order": "antiferromagnetic"}, "notes_on_the_results": {"notes": ["They are fitted to E = −Σ J e·e over pairs of unit vectors, so a positive J favours parallel spins. There are 16 couplings, out to 7.3 Å, which take in those of longer bonds. Of the couplings, 4 are too small to tell from none, and taken as none. The fit misses the energies by 0.05 meV per spin, where those energies span 12 meV per spin.", "All of one atom's couplings add up to: Cu1 +13.6, Cu2 +7.31 meV. In such a sum each counts as positive where it favours this order. In the model, parallel spins lie 2.9 meV per spin above this order, with the structure held.", "In the model this order is stable against every small turn, so no spiral, canting or other order lies lower.", "The remaining notes are on the crystal's structure and ground state.", "The crystal's relaxation began in space group R-3m with 11 atoms in the primitive cell, and didn't keep that symmetry."]}, "run_times": {"this_property": ["r²SCAN+U single point, 24 runs (spin-polarised): from 22 s (22 atoms, 64 k-points) to 1.9 min (44 atoms, 36 k-points) on 16 vCPUs, summing to 22 min.", "UppASD, classical Heisenberg Monte Carlo temperature scan with the model's ground state and spin waves (4 spins and 36 couplings per cell, supercells of some thousands of spins): 21 s on 16 vCPUs (AMD EPYC).", "Together these used 5.9 vCPU-hours."]}}